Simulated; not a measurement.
{"formula": "ScMn2Pd5", "space_group": "I4/mmm", "property": "electric field gradients and quadrupole couplings", "method": {"name": "r²SCAN", "program": "our DFT code", "known_error": "In our tests on 74 crystals, none a known magnet or with a U, 83 quadrupole couplings lay typically 10% from the measured ones, but small ones can be far off, and in four salts with nearly degenerate d orbitals Fe's Mössbauer splittings were mostly 1.6 to 3 times too large."}, "notes": ["The gradients are for atoms at rest. Vzz is the tensor's principal value of largest size. A coupling is the size of eQVzz/h, for the isotope's tabulated quadrupole moment Q (Stone, IAEA, INDC(NDS)-0833, 2021). A site's number counts its element's sites in the structure's order.", "The gradients are those of the magnetic state, whose order, uneven filling of the orbitals or slight distortion can give a site a gradient or an asymmetry that the structure's symmetry forbids. Where it makes a site's atoms differ, the largest is given. An NQR line leaves out the hyperfine field of that order, which would split it.", "The remaining notes are on the crystal's structure and ground state.", "r²SCAN can give a metal moments that are too large, or that the real one lacks, and can choose the wrong order."], "caution": "Some of these results are doubtful; see the notes after them.", "structure": {"cell": {"a": 4.027, "c": 15.065}, "sites": [["Sc", "2a", 0, 0, 0], ["Mn", "4e", 0, 0, 0.2511], ["Pd", "2b", 0, 0, 0.5], ["Pd", "8g", 0, 0.5, 0.1318]], "relaxed_in": "r²SCAN", "starting_structure": "a calculated one from the Alexandria database"}, "values": {"sites": {"Sc": {"Vzz_1e21_V_per_m2": -0.43, "asymmetry": 0.0, "Vzz_axis": "along c", "isotope": "45Sc", "quadrupole_coupling_size_MHz": 2.28, "highest_NQR_line_MHz": 0.489}, "Mn": {"Vzz_1e21_V_per_m2": -1.87, "asymmetry": 0.0, "isotope": "55Mn", "quadrupole_coupling_size_MHz": 14.9, "highest_NQR_line_MHz": 4.47}, "Pd1": {"Vzz_1e21_V_per_m2": -9.11, "asymmetry": 0.0, "isotope": "105Pd", "quadrupole_coupling_size_MHz": 145, "highest_NQR_line_MHz": 43.6}, "Pd2": {"Vzz_1e21_V_per_m2": 6.26, "asymmetry": 0.93, "isotope": "105Pd", "quadrupole_coupling_size_MHz": 99.9, "highest_NQR_line_MHz": 26.7}}}, "ground_state": {"method": "r²SCAN", "program": "our DFT code", "energy_above_hull_meV_per_atom": 23, "magnetic_order": "antiferromagnetic"}, "notes_on_the_results": {"notes": ["At Sc, a coarser mesh of k-points changes the gradient by 5%.", "The gradient at Pd1 and Pd2 is what is left of large parts that cancel. In our repeats of gradients over 0.3 × 10²¹ V/m² that passed our other checks, our DFT code's and VASP's sizes differed by over a quarter at 3 of 36 sites of Pd and 12 of 55 of Pt.", "At Mn, Pd1 and Pd2, a coarser mesh of k-points may change the gradient by up to a quarter, or by 0.04 × 10²¹ V/m² where it is small.", "Where the asymmetry is near 1, Vzz's sign and axis say little."]}, "run_times": {"this_property": ["Our DFT code, r²SCAN single point with electric field gradients, 2 runs (16 atoms, spin-polarised): 55 s (392 k-points) and 65 s (726 k-points) on 16 vCPUs (AMD EPYC)."]}}